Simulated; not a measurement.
{"formula": "Pr5Ni19", "space_group": "R-3m", "property": "electric field gradients and quadrupole couplings", "method": {"name": "r²SCAN", "program": "our DFT code", "known_error": "In our tests on 74 crystals, none a known magnet or with a U, 83 quadrupole couplings lay typically 10% from the measured ones, but small ones can be far off, and in four salts with nearly degenerate d orbitals Fe's Mössbauer splittings were mostly 1.6 to 3 times too large."}, "notes": ["The gradients are for atoms at rest. Vzz is the tensor's principal value of largest size. A coupling is the size of eQVzz/h, for the isotope's tabulated quadrupole moment Q (Stone, IAEA, INDC(NDS)-0833, 2021). A site's number counts its element's sites in the structure's order.", "The gradients are those of the magnetic state, whose order, uneven filling of the orbitals or slight distortion can give a site a gradient or an asymmetry that the structure's symmetry forbids. Where it makes a site's atoms differ, the largest is given. An NQR line leaves out the hyperfine field of that order, which would split it.", "In our tests on five metals of lanthanides with 4f in the core, each relaxed in both codes, our DFT code's and VASP's gradients at atoms other than the lanthanide and Pt differed by up to a quarter, and small ones and their asymmetries by more.", "Any hyperfine field from the 4f moments of Pr is left out.", "The remaining notes are on the crystal's structure and ground state.", "Pr is calculated as trivalent, with its 4f electrons held in the core, so their moment and levels are left out. Its PAW file is pslibrary's, regenerated with an added f projector that was set by agreement with VASP.", "r²SCAN can give a metal moments that are too large, or that the real one lacks, and can choose the wrong order."], "caution": "Some of these results are doubtful; see the notes after them.", "values": {"sites": {"Pr1": {"Vzz_1e21_V_per_m2": null}, "Pr2": {"Vzz_1e21_V_per_m2": null}, "Pr3": {"Vzz_1e21_V_per_m2": null}, "Ni1": {"Vzz_1e21_V_per_m2": -3.77, "asymmetry": 0.0, "Vzz_axis": "along c", "isotope": "61Ni", "quadrupole_coupling_size_MHz": 14.7, "highest_NQR_line_MHz": 7.37}, "Ni2": {"Vzz_1e21_V_per_m2": 0.21, "asymmetry": 0.0, "Vzz_axis": "along c", "isotope": "61Ni", "quadrupole_coupling_size_MHz": 0.837, "highest_NQR_line_MHz": 0.418}, "Ni3": {"Vzz_1e21_V_per_m2": 0.12, "asymmetry": 0.0, "Vzz_axis": "along c", "isotope": "61Ni", "quadrupole_coupling_size_MHz": 0.456, "highest_NQR_line_MHz": 0.228}, "Ni4": {"Vzz_1e21_V_per_m2": 0.43, "asymmetry": 0.0, "Vzz_axis": "along c", "isotope": "61Ni", "quadrupole_coupling_size_MHz": 1.68, "highest_NQR_line_MHz": 0.841}, "Ni5": {"Vzz_1e21_V_per_m2": -1.99, "asymmetry": 0.94, "Vzz_axis": "at right angles to c", "isotope": "61Ni", "quadrupole_coupling_size_MHz": 7.79, "highest_NQR_line_MHz": 4.44}, "Ni6": {"Vzz_1e21_V_per_m2": 3.0, "asymmetry": 0.98, "isotope": "61Ni", "quadrupole_coupling_size_MHz": 11.8, "highest_NQR_line_MHz": 6.76}}}, "structure": {"cell": {"a": 4.98, "c": 48.286}, "sites": [["Pr", "3a", 0, 0, 0], ["Pr", "6c", 0, 0, 0.0782], ["Pr", "6c", 0, 0, 0.1514], ["Ni", "3b", 0, 0, 0.5], ["Ni", "6c", 0, 0, 0.2515], ["Ni", "6c", 0, 0, 0.3333], ["Ni", "6c", 0, 0, 0.4148], ["Ni", "18h", 0.1666, 0.8334, 0.2927], ["Ni", "18h", 0.166, 0.834, 0.4554]], "relaxed_in": "r²SCAN", "starting_structure": "a calculated one from the Materials Project"}, "ground_state": {"method": "r²SCAN", "program": "our DFT code", "energy_above_hull_meV_per_atom": 0, "magnetic_order_without_4f_moments": "ferromagnetic", "kind_of_order_is_decided_in_this_method": false}, "notes_on_the_results": {"notes": ["In 10²¹ V/m², Vzz comes out as +9.24 (asymmetry 0.00) at Pr1, +11.2 (asymmetry 0.00) at Pr2 and −1.43 (asymmetry 0.00) at Pr3. That isn't given as a value, since the 4f electrons are frozen as a round shell, which leaves out their own gradient.", "By Löwdin's projections, Ni1's d orbitals hold 8.89 electrons, and dxy + dx²−y² − (dxz + dyz)/2 − dz² is +0.11, with z along the axis of Vzz; Ni5's d orbitals hold 8.83 electrons, and dxy + dx²−y² − (dxz + dyz)/2 − dz² is +0.10, with z along the axis of Vzz; Ni6's d orbitals hold 8.86 electrons, and dxy + dx²−y² − (dxz + dyz)/2 − dz² is −0.07, with z along the axis of Vzz. These counts move charge from anions to cations, so they compare only between sites with like neighbours, and to about 0.03 electron. A positive imbalance makes Vzz more positive, but uneven p orbitals, which aren't counted, often outweigh it.", "The gradient at Ni1, Ni2, Ni3, Ni4, Ni5 and Ni6 is less sure than the known error says. In our repeats of gradients over 0.3 × 10²¹ V/m² that passed our other checks, our DFT code's and VASP's sizes differed by over a quarter at 17 of 48 sites of Ni and 12 of 44 of Ir, against 4% of all others.", "Where the asymmetry is near 1, Vzz's sign and axis say little.", "The remaining notes are on the crystal's structure and ground state.", "The magnetic order is undecided, since the lowest states are too close to rank with confidence."]}, "run_times": {"this_property": ["Our DFT code, r²SCAN single point with electric field gradients, 2 runs (24 atoms, spin-polarised): 57 s (256 k-points) and 98 s (675 k-points) on 16 vCPUs (AMD EPYC).", "Our DFT code, r²SCAN single point (24 atoms, 338 k-points, spin-polarised): 3.6 min on 16 vCPUs (Intel Xeon).", "Together these used 99 vCPU-minutes."]}}